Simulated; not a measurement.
{"subject": "Segregation of F as an interstitial to the coincidence interface of Si-terminated NiSi2(111) with N-terminated TiN(111)", "series": ["Guests as interstitials at the coincidence interface of Si-terminated NiSi2(111) with N-terminated TiN(111), in which the guest changes", "F as an interstitial at the interfaces of NiSi2 (fluorite), in which the other material or the faces that meet changes"], "method": "Plane-wave PAW r²SCAN, at a cutoff of 570 eV, with no spin–orbit coupling, zero-point energy or entropy. The periodic cell has 192 sites and one guest for every 0.88 nm² of the interface, 10.1 Å from its images. Its size is fixed, and its second interface, whose atoms are held, is 16.2 Å away across the NiSi2. The learned potential PET-MAD proposed forms at the interface from 66 starts. r²SCAN relaxed 9 of those forms, mostly the likeliest to be lowest. The perfect crystal, in a cell of 96 sites, was searched likewise. The potential also started the guest on the host's sites, with that atom pushed into a hole or onto the face, and in further holes. Forms that DFT found lower from those are included. Throughout, the perfect crystal included, the guest is an added atom. It may prefer another sort of site, which isn't compared here. A guest beside a vacancy wasn't tried, and a large one may lie lower there. Nor was it tried on the sites of the TiN or inside that, where it may lie lower. Relaxations ran to 0.015 eV/Å, looser than the program's default, on 4 k-points with a Gaussian smearing of 0.25 eV. Each energy is a single point on 27 k-points, at a smearing of 0.15 eV, with a search for lower electronic states, extrapolated to no smearing. In those the program solves a few k-points and interpolates to the rest, which isn't its default, and the search's trials take a coarser mesh. The other cells' meshes are about as dense. The other methods are such single points on r²SCAN's lowest structures, scaled to their own volume of NiSi2: PBEsol (510 eV, lengths × 1.0007) and RPBE (510 eV, lengths × 1.0174). Neighbours are an element's atoms up to 1.25 times as far as its nearest. A segregation energy is a form's energy less that of the guest's lowest form in the perfect crystal, so a negative one means that the interface binds it. Whether the guest would dissolve or precipitate isn't tested.", "known_errors": "In our tests on 6 cases at interfaces, twice the area moved the lowest segregation energy by 0.04 eV on average (8% of the mean size, and at most 0.11 eV), and the change in the work of separation by 0.07 eV on average (8% of the mean size, and at most 0.18 eV). Harder searches on other potentials found a form over 0.05 eV lower, in the bulk or at the interface, in none of 20 random cases, and on the faces in 4 of 20. None of those tests had a compound wire or SiO2. An added guest in a conducting compound has many forms. ", "lab_check": "Too few measurements could be compared to pass or fail our segregation energies at interfaces. Against the only one, a loosely measured enthalpy at Al's interface with Al₂O₃, r²SCAN bound the guest too weakly, by 57% of the measured size.", "clean_interface": {"method": "r²SCAN", "surface_cells_of_wire_and_partner": [7, 12], "angle_between_their_shortest_lattice_vectors_deg": 10.9, "wire_strain_percent": 0, "partner_principal_strains_percent": [-2.8, -2.8], "wire_thickness_A": 16.2, "partner_thickness_A": 8.8, "wire_atoms_in_a_full_layer": 21, "wire_atoms_added_at_the_interface": 3, "wires_outer_layers": [{"atoms": 24, "spacing_from_the_partners_first_layer_A": 2.59}], "pairs_across_the_interface": {"Ni-N": {"shortest_A": 3.07}, "Ni-Ti": {"shortest_A": 3.98}, "Si-N": {"shortest_A": 1.75, "within_2.18_A": {"pairs_per_nm2": 18.2, "mean_A": 1.8}}, "Si-Ti": {"shortest_A": 2.71, "within_3.25_A": {"pairs_per_nm2": 17.1, "mean_A": 2.85}}}, "a_layer_of_the_wire": "It has 3 planes, over which its values are means. The outermost plane is 1.34 Å from the partner's first layer.", "work_of_separation_J_m2": 2.69, "parted_face": "The faces keep the interface's own arrangement or number of atoms, so they aren't both perfect.", "work_of_adhesion_against_a_perfect_face_J_m2": 2.26, "work_of_parting_one_layer_within_the_wire_J_m2": 2.46, "doubts": ["Some of these results are doubtful; see the notes after them."], "found_by": "learned potentials' searches over translations and the number of the wire's formula units, with the lowest forms relaxed in r²SCAN. The orientation and termination were chosen, and the interface was kept sharp.", "antisites": "The clean interface already has Si on a site of the crystal's Ni (1.7 Å from the plane) and Ni on a site of the crystal's Si (4.1 Å from the plane). Sites here are named by their atoms in the clean cell. So a guest or vacancy in such an atom's place is really on the other sublattice, and its binding includes that antisite's removal, while the other element in its place restores the crystal's order.", "notes_on_the_results": {"doubts": ["At this strain the bare N-terminated face is metastable. "]}}, "in_the_perfect_crystal": [{"form": "interstitial", "r²SCAN": {"nearest_site_of_the_clean_cell_A": 2.33, "guest_to_neighbours_A": {"Si": [2.35, 2.35, 2.35, 2.35, 2.35, 2.35, 2.35, 2.35], "Ni": [2.75, 2.75, 2.75, 2.75, 2.75, 2.76]}, "guest_Voronoi_volume_A3": 10.1, "largest_move_of_the_host_A": 0.06, "guest_Bader_charge_e": -0.89}}, {"form": "interstitial", "r²SCAN": {"nearest_site_of_the_clean_cell_A": 1.38, "guest_to_neighbours_A": {"Si": [1.78, 1.78], "Ni": [2.04, 2.53]}, "guest_Voronoi_volume_A3": 12.3, "largest_move_of_the_host_A": 0.53, "guest_Bader_charge_e": -1.0, "above_the_lowest_eV": 0.83}}], "at_the_interface": [{"form": "near a site of Si, whose atom it has pushed into a hole, 1.3 Å from the plane", "such_places_per_nm2": 1.14, "r²SCAN": {"site_without_the_guest": {"neighbours": "1 N at a mean 1.77 Å and 2 Ni at a mean 2.37 Å", "Voronoi_volume_A3": 14.3}, "guest_to_the_pushed_atom_A": 2.8, "guest_off_that_site_A": 1.11, "guest_to_neighbours_A": {"Si": [1.65]}, "guest_Voronoi_volume_A3": 14.4, "largest_move_of_the_host_but_for_the_pushed_atom_A": 0.28, "guest_Bader_charge_e": -0.91, "segregation_energy_eV": -2.28}}, {"form": "interstitial, 1.2 Å from the plane", "such_places_per_nm2": 1.14, "r²SCAN": {"nearest_site_of_the_clean_cell_A": 1.88, "guest_to_neighbours_A": {"Si": [1.74], "Ni": [2.04], "N": [2.36, 2.56, 2.69]}, "guest_Voronoi_volume_A3": 12.2, "largest_move_of_the_host_A": 0.25, "guest_Bader_charge_e": -0.89, "segregation_energy_eV": -2.11}}, {"form": "interstitial, 1.1 Å from the plane", "such_places_per_nm2": 1.14, "r²SCAN": {"nearest_site_of_the_clean_cell_A": 1.18, "guest_to_neighbours_A": {"Si": [1.67], "Ni": [1.95]}, "guest_Voronoi_volume_A3": 12.7, "largest_move_of_the_host_A": 0.55, "guest_Bader_charge_e": -0.89, "segregation_energy_eV": -2.04}}, {"form": "interstitial, 1.1 Å from the plane", "such_places_per_nm2": 1.14, "r²SCAN": {"nearest_site_of_the_clean_cell_A": 1.23, "guest_to_neighbours_A": {"Si": [1.69, 1.83]}, "guest_Voronoi_volume_A3": 12.4, "largest_move_of_the_host_A": 0.63, "guest_Bader_charge_e": -0.98, "segregation_energy_eV": -2.02}}, {"form": "interstitial, 1.0 Å from the plane", "such_places_per_nm2": 1.14, "r²SCAN": {"nearest_site_of_the_clean_cell_A": 1.25, "guest_to_neighbours_A": {"Si": [1.75, 1.75], "N": [2.38, 2.46, 2.9]}, "guest_Voronoi_volume_A3": 12.7, "largest_move_of_the_host_A": 0.55, "guest_Bader_charge_e": -0.98, "segregation_energy_eV": -2.01}}, {"form": "interstitial, 1.3 Å from the plane", "such_places_per_nm2": 1.14, "r²SCAN": {"nearest_site_of_the_clean_cell_A": 1.29, "guest_to_neighbours_A": {"Si": [1.63]}, "guest_Voronoi_volume_A3": 14.0, "largest_move_of_the_host_A": 1.53, "guest_Bader_charge_e": -0.93, "segregation_energy_eV": -1.96}}], "lowest_form": {"segregation_energy_eV": {"r²SCAN": -2.28, "PBEsol": -2.03, "RPBE": -2.13}, "agreement": "The methods agree on the sign. In r²SCAN, PBEsol and RPBE the interface binds the guest. They span 0.25 eV, or 11% of the largest."}, "cohesion": {"method": "The cell is parted between its two materials by 13 Å of vacuum, with a dipole correction, and relaxed. The change in the work of separation is the guest's energy on the faces less that in its lowest form at the interface (Rice and Wang's measure), so a positive one strengthens it and a negative one embrittles it. This is ideal brittle parting, with no plasticity, and it matters only as far as the guest gathers there. r²SCAN relaxed 10 forms on the faces, all but one from the potential. The two materials stay joined at the cell's second interface.", "lab_check": "This sort missed its lab check, of the sign of a guest's effect on adhesion. With the guest in the lowest form that counted on either face, r²SCAN (in some cases r²SCAN+rVV10) had the right sign in 12 of 13 cases where it lowers a measured adhesion, and in 6 of 11 where it raises one (3 of 11 before we found values on oxides' faces unsound, and stopped counting them). With the guest kept on the wire's face those were 9 of 13 and 9 of 11. Most of the measurements are loose, and a bare face can be far more reactive than a real one.", "doubts": ["Some of these results are doubtful; see the notes after them."], "with_the_guest_on_the_face_of_the_wire": {"form": "added, 1.1 Å beyond the outermost plane of the face of NiSi2", "r²SCAN": {"guest_to_neighbours_A": {"Si": [1.6]}, "largest_move_of_the_host_A": 0.69, "guest_Bader_charge_e": -0.88, "change_in_work_function_eV": 0.16, "segregation_energy_eV": -4.53}, "change_in_work_of_separation_eV_per_guest": {"r²SCAN": -2.24, "PBEsol": -2.02, "RPBE": -2.13}, "at_this_coverage": {"r²SCAN": {"J_m2": -0.41, "percent_of_the_clean_work": -15.2}}, "agreement": "The methods agree on the sign. In r²SCAN, PBEsol and RPBE it lowers the work of separation of the interface. They span 0.22 eV, or 10% of the largest."}, "with_the_guest_on_the_face_of_the_other_material": {"form": "added, on an atom of Ti that has come out through the N layer of the face of TiN", "r²SCAN": {"guest_to_neighbours_A": {"Ti": [1.77]}, "largest_move_of_the_host_A": 1.81, "guest_Bader_charge_e": -0.63, "change_in_work_function_eV": 0.0, "segregation_energy_eV": -3.81}, "change_in_work_of_separation_eV_per_guest": {"r²SCAN": -1.53, "PBEsol": -0.79, "RPBE": -1.48}, "at_this_coverage": {"r²SCAN": {"J_m2": -0.28, "percent_of_the_clean_work": -10.4}}, "agreement": "The methods agree on the sign. In r²SCAN, PBEsol and RPBE it lowers the work of this parting, which isn't the easiest. They span 0.74 eV, or 48% of the largest."}, "notes_on_the_results": {"doubts": ["The clean NiSi2 parts more easily within itself, so this isn't where the joint would break, and its own atoms may also gain by staying on the other face.", "So its faces are metastable, and the value of a guest that disturbs them is unsure by up to about 1.0 eV."]}}, "structure": {"about": "The lowest form at the interface, relaxed in r²SCAN, in Å, from the guest outwards. The interface is normal to z.", "cell": [[9.52, 3.298, 0.0], [-7.616, 6.596, 0.0], [-0.016, -0.353, 24.929]], "atoms": "F 0.00 0.00 0.00; Si -0.36 -1.48 -0.63; N 0.27 -1.45 2.07; Ni 1.72 1.62 -1.04; N -0.95 1.40 2.00; Si 1.85 -0.50 -2.00; Si -2.38 1.04 1.06; Si -2.04 -0.45 -2.00; Si 1.43 -2.39 1.12; N 2.18 0.81 1.92; Ni -2.17 1.89 -1.08; Ni 1.52 -2.53 -1.02; Si -0.17 2.81 -1.63; Ti -1.04 -0.29 3.12; Ni -0.06 -1.62 -2.95; N -2.76 -0.62 1.88; Si 3.35 -0.20 0.99; Ti 0.78 1.96 2.85; Si -2.00 -3.01 0.19; Ti 1.73 -0.70 3.23; N 2.94 -1.76 1.93; Si 1.54 3.74 0.02; Si -3.96 0.60 -0.81; Si 1.74 1.66 -3.30; Ni 3.75 -1.33 -0.98; N 1.22 3.66 1.79; Si -0.15 -3.83 -1.87; Si -2.04 1.74 -3.34; N -1.80 -3.41 1.90; Ni -3.90 -1.62 -1.11; N 0.47 0.38 4.34; Ti -0.23 -3.02 3.16; Si -4.22 -1.25 1.03; Ti -2.03 2.64 3.17; N -3.70 1.93 1.95; N 1.30 -4.00 1.94; Ni 1.87 -0.46 -4.25; Ni -2.08 -0.44 -4.22; Si 3.58 2.66 -1.76; Si -0.10 0.53 -4.83; Ni -0.11 2.76 -4.10; N -1.44 -1.88 4.39; Ti -3.00 -2.43 3.19; Ti 3.62 1.49 3.24; N -2.34 0.90 4.42; N 4.82 0.49 1.86; Ti -3.95 0.36 3.36; Si 3.75 -1.52 -3.30; N 1.43 -2.42 4.42; N -0.43 3.10 4.30; Si -4.10 3.03 -1.69; Si -3.92 -1.63 -3.38; Ti 2.79 -3.45 3.30; Si -5.23 1.44 1.08; N 3.36 -0.19 4.39; N 2.35 2.57 4.35; Ni -0.13 -3.90 -4.19; Si 1.70 -2.65 -4.80; N -5.41 -0.15 1.90; Ti 0.15 -1.32 5.61; Ti 4.66 -1.31 3.13; Ti -0.78 1.44 5.58; Si -1.93 -2.66 -4.82; Si 5.67 -0.48 -1.74; Ti 2.05 0.93 5.59; Si 5.64 -2.50 0.03; Si 3.75 0.59 -4.93; Ni -5.97 1.55 -1.06; Si -3.97 0.65 -4.83; N -4.28 -1.31 4.43; Ti -2.71 -0.78 5.66; Ni -3.96 2.86 -4.07; N -0.50 -4.62 4.37; Si 1.77 3.85 -4.89; N 5.80 -2.41 1.83; Si -2.01 3.89 -4.85; Ti 3.06 -1.85 5.62; Si 1.80 -0.47 -6.48; Si -2.00 -0.47 -6.46; Ti 1.13 3.66 5.61; N 4.34 -2.93 4.42; Ti -1.75 -3.52 5.64; N -1.10 -0.18 6.84; Si -5.85 1.66 -3.34; Si -0.10 2.80 -6.40; Ti -3.61 2.00 5.68; N -5.24 1.47 4.44; Ni 5.66 -0.51 -4.16; N 1.75 -0.74 6.78; Ti 1.13 -4.07 5.65; Ni -5.85 -0.55 -4.14; N 0.83 2.04 6.86; Ni -0.10 0.63 -7.23; Si -0.11 -3.78 -6.45; N -0.21 -2.95 6.87; Ti 4.93 0.38 5.63; N -2.01 2.55 6.89; N 6.21 -0.77 4.36; Ti -6.89 0.89 3.17; Ni 7.53 -1.58 -1.06; N 3.67 1.44 6.85; Ni 1.78 -2.67 -7.23; Ti -5.52 -0.17 5.67; N -3.01 -2.43 6.91; Ni -2.01 -2.67 -7.22; N -3.95 0.35 6.91; Si -3.95 2.85 -6.38; Ti 0.58 0.39 8.00; Si -0.12 -1.57 -7.98; N 2.69 -3.51 6.86; Ni -3.94 0.64 -7.14; Ni 3.73 0.61 -7.26; Ti 7.45 -1.87 2.97; Si 7.50 -1.64 -3.31; Si 1.81 1.73 -7.99; Si -2.04 1.72 -7.94; N 4.64 -1.35 6.88; Ni 1.79 3.91 -7.23; Ni -2.01 3.91 -7.19; Ti 1.34 -2.33 8.03; Ti -1.47 -1.76 8.15; Ti 5.88 -2.40 5.64; Ti -2.31 0.93 8.13; Si 5.64 -0.47 -6.44; Ti 3.32 -0.32 8.01; Si -5.84 -0.50 -6.43; Ti -0.41 3.05 8.19; Ti 2.49 2.54 8.16; Si 3.71 -1.59 -7.97; Si -3.90 -1.54 -7.96; N 0.15 -1.17 9.19; Ti -4.27 -1.37 8.15; Ti -0.45 -4.53 8.22; N -0.65 1.35 9.32; N 2.19 0.85 9.19; Si -0.10 0.65 -9.55; Ti 4.25 -3.04 8.16; N -6.83 0.91 6.90; Ti -5.28 1.48 8.14; N -2.75 -0.67 9.41; N 2.93 -1.94 9.19; Si -5.82 1.73 -7.96; N 1.21 3.65 9.25; N -1.79 -3.43 9.26; Si 1.79 -2.64 -9.55; Si -2.03 -2.64 -9.54; N 1.13 -3.90 9.36; N -3.67 1.89 9.40; Si -3.92 0.66 -9.47; Si 3.70 0.64 -9.57; Ti 6.13 -0.78 8.22; N 7.47 -1.86 6.93; Ni -0.15 -1.53 -10.30; Si 1.81 3.96 -9.55; Si -0.15 0.05 10.49; Si -2.01 3.92 -9.52; N 4.79 0.27 9.35; Ni -2.04 1.71 -10.25; Ni 1.83 1.77 -10.31; N -5.43 -0.19 9.42; Si -3.94 0.34 10.29; Si 3.40 0.51 10.49; Si 7.51 -1.57 -7.97; Si 2.04 -2.82 10.50; Ni 3.72 -1.59 -10.30; Ni -3.93 -1.50 -10.26; Si 1.80 -0.45 -11.03; N 5.85 -2.50 9.25; Si -2.04 -0.45 -11.15; Si -0.14 2.81 -11.00; Si -1.95 -3.08 10.93; Si 1.62 3.62 10.93; Si -0.06 -3.73 -11.01; Ni -2.10 -0.80 11.47; Si -1.98 3.77 10.93; Ni 1.78 -0.76 11.69; Ni -5.78 1.76 -10.26; Ni -0.22 2.51 11.73; Si -3.89 2.83 -11.15; Si 5.58 -0.39 -11.01; Ni -3.87 2.50 11.48; Si -0.11 -1.90 12.23; Ni -0.06 -4.12 11.71; Si 1.73 1.43 12.24; Si -2.04 1.35 12.32; Si -5.82 -0.40 -11.15; Ni 7.50 -1.54 -10.31; Ni -5.86 -0.69 11.48; Si 3.70 -1.83 12.24; Ni 5.60 -0.67 11.71; Si -4.00 -1.81 12.32; Si -5.76 1.46 12.32; Si 7.49 -1.86 12.29"}, "run_times": ["relaxations with the learned potential PET-MAD, which propose the guest's sites, 4 runs (96 to 192 atoms): 256 to 545 s each on 16 vCPUs (AMD EPYC, Intel Xeon).", "r²SCAN relaxation, 23 runs (96 to 193 atoms): 101 to 1,500 s each on 8 vCPUs (AMD EPYC, AMD EPYC 9755, Intel Xeon).", "r²SCAN single point, with a search for lower electronic states, in the DFT code, 3 runs (96 to 97 atoms): 470 to 655 s each on 8 vCPUs (AMD EPYC).", "PBEsol stresses of the perfect crystal, for its lattice, in the DFT code (3 atoms): 6 s on 16 vCPUs (AMD EPYC).", "PBEsol single point, with a search for lower electronic states, in the DFT code, 2 runs (96 to 97 atoms): 281 to 307 s each on 8 vCPUs (AMD EPYC).", "RPBE stresses of the perfect crystal, for its lattice, in the DFT code (3 atoms): 6 s on 16 vCPUs (AMD EPYC).", "RPBE single point, with a search for lower electronic states, in the DFT code, 2 runs (96 to 97 atoms): 262 to 328 s each on 8 vCPUs (AMD EPYC).", "r²SCAN single point, with a search for lower electronic states, in the DFT code, 6 runs (192 to 193 atoms): 1,009 to 3,220 s each on 16 vCPUs (AMD EPYC, Intel Xeon).", "r²SCAN single point, with a search for lower electronic states, in the DFT code, 5 runs (192 to 193 atoms): 60 to 102 s each on one H100.", "PBEsol single point, with a search for lower electronic states, in the DFT code, 5 runs (192 to 193 atoms): 36 to 41 s each on one H100.", "PBEsol single point, with a search for lower electronic states, in the DFT code (192 atoms): 759 s on 16 vCPUs (Intel Xeon).", "RPBE single point, with a search for lower electronic states, in the DFT code, 5 runs (192 to 193 atoms): 30 to 53 s each on one H100.", "RPBE single point, with a search for lower electronic states, in the DFT code (192 atoms): 1,313 s on 16 vCPUs (Intel Xeon).", "r²SCAN relaxation, 4 runs (192 to 193 atoms): 396 to 1,205 s each on 16 vCPUs (AMD EPYC, Intel Xeon).", "r²SCAN relaxation, 17 runs (192 to 193 atoms): 17 to 37 s each on one H100.", "r²SCAN single point, with a search for lower electronic states, in the DFT code, in which at least one calculation stopped for want of memory: 173 s on 16 vCPUs (AMD EPYC)."]}